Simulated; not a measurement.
{"formula": "ScNbNi2Sn2", "space_group": "R3m", "property": "second-order optical susceptibility", "method": {"name": "r²SCAN perturbation theory to third order, for the electrons at low frequency with the ions held", "program": "The DFT code, with our own scripts for the figures over directions", "known_error": "In our tests on CdTe, ZnGeP₂, GaAs and ZnO, whose gaps in r²SCAN are under 1.5 eV, the largest entries were 1.2, 1.2, 1.35 and 3.2 times those measured with infrared light (ZnO's by Zu et al., arXiv:2304.14532), and a smaller entry was far rougher."}, "notes": ["The response has local fields but no excitons, and keeps r²SCAN's own gap, which is about 0.5 eV on its k-mesh, though a mesh can miss the band edges.", "d is half of χ⁽²⁾, in Voigt's notation with x along a and z along c. Symmetry, and Kleinman's at low frequency, gives the entries that aren't listed, and all change sign in the inverted crystal.", "A powder's d is Kurtz and Perry's root mean square over orientations, which ignores phase matching. The largest d is a size, without its sign.", "The values leave out spin–orbit coupling.", "The remaining notes are on the crystal's structure and ground state.", "In an intermetallic compound, boride, carbide or silicide of a transition metal, the gap in r²SCAN can be too wide as well as too narrow."], "structure": {"cell": {"a": 4.255, "c": 20.932}, "sites": [["Sc", "3a", 0, 0, 0], ["Nb", "3a", 0, 0, 0.4976], ["Ni", "3a", 0, 0, 0.3787], ["Ni", "3a", 0, 0, 0.8703], ["Sn", "3a", 0, 0, 0.2492], ["Sn", "3a", 0, 0, 0.7491]], "relaxed_in": "r²SCAN", "starting_structure": "a calculated one from the Materials Project"}, "values": {"powder_d_pm_per_V": 122, "largest_d_with_pump_and_harmonic_polarised_alike_pm_per_V": 290, "light_polarised_for_that_d": "along c", "d_pm_per_V": {"d33": 290, "d31": -69.0, "d22": 4.02}, "refractive_indices_for_light_polarised": {"across c": 4.623, "along c": 4.466}, "miller_ratio_pm_per_V": 0.015}, "ground_state": {"method": "r²SCAN", "program": "dft", "energy_above_hull_meV_per_atom": 0, "magnetic_order": "none"}, "notes_on_the_results": {"notes": ["Miller's ratio is the powder's d over the cube of the mean linear susceptibility. The run bounds its own numerical error at 0.09 pm/V in an entry of d."]}, "run_times": {"this_property": ["r²SCAN DFPT Raman tensors and χ⁽²⁾ with their ground state (6 atoms, 6×6×6 k-mesh, 9×9×9 k-mesh for the density and further k-points of its own for the field's response): 3.0 min on 16 vCPUs (AMD EPYC)."]}}